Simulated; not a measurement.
{"formula": "PaIr3", "space_group": "Pm-3m", "property": "electric field gradients and quadrupole couplings", "method": {"name": "r²SCAN", "program": "dft", "known_error": "These runs use's own PAW data, which differ from the ground state's."}, "notes": ["The gradients are for atoms at rest. Vzz is the tensor's principal value of largest size. A coupling is the size of eQVzz/h, for the isotope's tabulated quadrupole moment Q (Stone, IAEA, INDC(NDS)-0833, 2021).", "Spin–orbit coupling is left out, which can move the gradients at and beside Pa and Ir. In our tests it moved some heavy elements' by next to nothing, and Bi's in Bi₂Se₃ by over half.", "The remaining notes are on the crystal's structure and ground state.", "Few compounds of Pa have been made, so a missing competing phase is likelier than usual.", "DFT can miss strong correlation in the 5f bands of protactinium, so the real states at the Fermi level may be quite different."], "values": {"sites": {"Pa": {"Vzz_1e21_V_per_m2": 0.0}, "Ir": {"Vzz_1e21_V_per_m2": -8.76, "asymmetry": 0.0, "Vzz_axis": "along ⟨100⟩", "isotope": "191Ir", "quadrupole_coupling_size_MHz": 173, "highest_NQR_line_MHz": 86.4}}}, "structure": {"cell": {"a": 4.063}, "sites": [["Pa", "1a", 0, 0, 0], ["Ir", "3c", 0, 0.5, 0.5]], "relaxed_in": "r²SCAN", "starting_structure": "a measured one from the Crystallography Open Database"}, "ground_state": {"method": "r²SCAN", "program": "dft", "energy_above_hull_meV_per_atom": 0, "magnetic_order": "none"}, "notes_on_the_results": {"notes": ["Among the atoms of Ir, Vzz lies along 3 different directions.", "By Löwdin's projections in the DFT code, Ir's d orbitals hold 7.83 electrons, and dxy + dx²−y² − (dxz + dyz)/2 − dz² is +0.04, with z along the axis of Vzz. These counts move charge from anions to cations, so they compare only between sites with like neighbours, and to about 0.03 electron. A positive imbalance makes Vzz more positive, but uneven p orbitals, which aren't counted, often outweigh it.", "The gradient at Ir is less sure than the known error says."]}, "run_times": {"this_property": ["r²SCAN single point with electric field gradients (4 atoms, 16,384 k-points): 30 s on 4 vCPUs (Intel Xeon).", "r²SCAN single point with electric field gradients on a coarser k-mesh as a check (4 atoms, 5,488 k-points): 40 s on 4 vCPUs (Intel Xeon).", "r²SCAN single point (4 atoms, 3,456 k-points): 15 s on 4 vCPUs (AMD EPYC).", "Together these used 5.7 vCPU-minutes."]}}